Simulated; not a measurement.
{"formula": "Sr3IO7", "space_group": "Cm", "property": "altermagnetism and spin splitting", "method": {"name": "r²SCAN", "program": "dft", "known_error": "Its classing of a given order agreed with a second analysis for all 137 antiferromagnets in our tests, so it is as sure as the calculated order and structure."}, "notes": ["The values leave out spin–orbit coupling.", "The remaining notes are on the crystal's structure and ground state.", "Where the moments lie on non-metals, the gap in r²SCAN can be far narrower than a hybrid functional's.", "r²SCAN can choose the wrong magnetic order, or give one to a crystal that really has none."], "values": {"is_altermagnet": false, "largest_spin_moment_within_a_sphere_μB": 0.82}, "structure": {"cell": {"a": 8.128, "b": 7.952, "c": 6.237, "beta": 122.29}, "sites": [["Sr", "2a", 0, 0, 0], ["Sr", "4b", 0.0024, 0.28, 0.5056], ["I", "2a", 0.4965, 0, 0.0001], ["O", "2a", 0.3445, 0, 0.1488], ["O", "2a", 0.6559, 0, 0.8605], ["O", "2a", 0.9765, 0, 0.6004], ["O", "4b", 0.1462, 0.3244, 0.2288], ["O", "4b", 0.3455, 0.17, 0.7652]], "relaxed_in": "r²SCAN", "starting_structure": "a calculated one from the Alexandria database"}, "ground_state": {"method": "r²SCAN", "program": "dft", "energy_above_hull_meV_per_atom": 160, "magnetic_order": "antiferromagnetic"}, "notes_on_the_results": {"notes": ["In the calculated order, spins are opposed in all of the O3–O3 pairs at 5.69 Å and in all at 6.24 Å. An element's sites are numbered as they come in the structure. The real crystal's pattern can be another.", "It isn't an altermagnet, since a translation takes one spin's atoms to the other's, which makes the two spins' bands the same at every k-point. None of the orders that were searched is one."]}}